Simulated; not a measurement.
{"formula": "Ag3BiCd2O6", "space_group": "C2/m", "property": "point defect", "of": {"defect": "Cd on Bi's site"}, "method": {"name": "r²SCAN supercell at one k-point, searched from several starting structures in PBEsol, corrected for its size, and set against HSE06's band edges", "program": "VASP 6.6.1, with our DFT code for the band edges and the permittivity, and pydefect 0.10.1 for the correction", "known_error": "This sort of defect wasn't checked systematically, but donors' levels deeper than 0.1 eV were 0.4 eV from measured ones on average, and anion vacancies' 0.6 eV; formation energies were 0.5 eV off for Schottky and Frenkel pairs, nearly all in halides, and a like calculation of neutral oxygen vacancies was 0.8 eV off; those tests had no host whose gap r²SCAN closes."}, "notes": ["Charges from +1 to −3 were calculated, in a supercell of 48 atoms whose images lie 9.5 Å apart. There, at one mean-value k-point, away from Γ, VASP relaxed 14 defect structures with PBEsol, and then, with r²SCAN, the best at each charge that the defect held. A relaxation stops, often at its first step in the second functional, once it is predicted to gain under 4 meV more in the first or 8 meV in the second, and that gain is counted. One that runs out of steps may have up to 50 meV left. The size correction (after Kumagai and Oba) uses a static permittivity of 7.0 to 9.0 by axis, from our DFT code's perturbation theory with r²SCAN. That functional gives this crystal next to no gap, so the permittivity is a rough one, from a coarse k-mesh that avoids the points of high symmetry, and with the response to a field in HSE06.", "The values leave out spin–orbit coupling.", "The remaining notes are on the crystal's structure and ground state.", "r²SCAN puts Cu's and Ag's filled d levels too high, so such a compound's gap is typically 0.8 to 1.5 eV too narrow, and can close."], "caution": "Some of these results are doubtful; see the notes after them.", "values": {"host_band_gap_eV": 0.75, "stable_charges": [0], "further_charges_may_be_stable": true, "transition_levels": [], "formation_energy_with_fermi_level_at_valence_band_top_eV": {"0": 3.61}, "formation_energy_with_fermi_level_in_mid_gap_eV": 3.61, "growth_for_these_energies": {"chemical_potentials_from_elements_at_0_K_eV": {"Cd": -1.94, "Bi": -2.37}, "in_equilibrium_with": ["elemental Ag", "solid CdO from the Materials Project", "solid Bi₂CdO₄ from the Materials Project"]}, "unpaired_electrons": {"0": 1}}, "structure": {"cell": {"a": 5.834, "b": 10.142, "c": 6.689, "beta": 107.87}, "sites": [["Ag", "2a", 0, 0, 0], ["Ag", "4g", 0, 0.3494, 0], ["Bi", "2d", 0, 0.5, 0.5], ["Cd", "4h", 0, 0.1669, 0.5], ["O", "4i", 0.1289, 0, 0.3252], ["O", "8j", 0.0926, 0.3454, 0.325]], "relaxed_in": "r²SCAN", "starting_structure": "a guess, made by putting other elements into another crystal's structure, and relaxing or resizing it with learned potentials"}, "ground_state": {"method": "r²SCAN", "program": "our DFT code", "energy_above_hull_meV_per_atom": 0, "magnetic_order": "none"}, "notes_on_the_results": {"notes": ["Aligned by the mean electrostatic potential, HSE06's valence-band top lies 0.64 eV below r²SCAN's, and its conduction-band bottom 0.17 eV above r²SCAN's, whose bands overlap by 0.05 eV with the supercell's settings. Since its bands meet or nearly do, r²SCAN's edges needn't be the same states as HSE06's, so whatever rests on them is rough. Unless it is said below, a deep level stays put while those edges move, so its depth changes by that edge's shift.", "The defect is neutral at every Fermi level, with no level in the gap. At a charge of 0 the hole has a wide orbital made of the band's own states, so that hole's energy is counted from the valence-band top, and moves with it from r²SCAN to HSE06.", "At a charge of 0, with one unpaired electron and 75% of the atoms' spin on six O and one Cd, it has 6 O at 2.22 to 2.26 Å, where Bi had 6 O at 2.12 Å.", "By these energies the crystal can't form from O₂ at 1000 K and 1 bar (−1.10 eV for O), so the growth that needs the least of that gas is taken, whether or not it is the best.", "With the Fermi level at the valence-band top, the formation energy is 5.24 eV at a charge of −1, 5.29 eV at −2 and 7.48 eV at −3. By these runs those charges are never stable, and in a larger cell the defect may not keep them.", "In our runs such a defect very seldom keeps an odd electron at every Fermi level, so another stable charge and its level may well have been missed. Only the nearest neighbours are listed, so longer bonds may be left out."]}, "run_times": {"this_property": ["Our DFT code, r²SCAN single point (12 atoms, 48 k-points): 8 s on 4 vCPUs (AMD EPYC).", "Our DFT code, HSE06 single point with band energies, 2 runs (12 atoms, 100 k-points, bands at 5 k-points): 2.2 to 2.4 min each on 16 vCPUs (AMD EPYC).", "Our DFT code, HSE06 single point (12 atoms, 100 k-points): 90 s on 16 vCPUs (AMD EPYC).", "Our DFT code, r²SCAN single point with band energies (12 atoms, 100 k-points, bands at 4 k-points): 13 s on 4 vCPUs (AMD EPYC).", "Our DFT code, r²SCAN DFPT permittivity and Born charges with their ground state (12 atoms, 45 k-points): 2.7 min on 16 vCPUs (AMD EPYC).", "Our DFT code, HSE06 DFPT permittivity and Born charges with their ground state (12 atoms, 45 k-points): 27 min on 16 vCPUs (AMD EPYC).", "Our DFT code, r²SCAN DFPT Γ-point phonons with their ground state (12 atoms, 45 k-points): 15 min on 16 vCPUs (AMD EPYC).", "pydefect, finite-size charge corrections, 15 runs: 2 to 3 s each on 4 vCPUs (AMD EPYC), summing to 40 s.", "Its runs, timed or not, include those on the perfect crystal, and any on an element, but not those behind its hull of competing phases."]}}